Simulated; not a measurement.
{"formula": "Sc3CoSn2", "space_group": "Pnma", "property": "band gap", "method": {"name": "HSE06, without phonons or spin–orbit coupling", "program": "dft", "known_error": "In our tests HSE06 closed several narrow gaps, of up to 0.3 eV, and an optical one of 0.75 eV. A zero can also be false where the real crystal has a lower symmetry."}, "notes": ["The remaining notes are on the crystal's structure and ground state.", "r²SCAN puts the magnetic metals Cr, Fe and Co too low in energy beside many of their compounds, so one that has been made can seem unstable, most of all where that element is among its competing phases.", "r²SCAN can give a metal moments that are too large, or that the real one lacks, and can choose the wrong order."], "caution": "The crystal's structure or ground state is in some doubt; see the notes after the results.", "structure": {"cell": {"a": 11.463, "b": 4.366, "c": 10.126}, "sites": [["Sc", "4c", 0.0536, 0.25, 0.1425], ["Sc", "4c", 0.2405, 0.25, 0.803], ["Sc", "4c", 0.3544, 0.25, 0.0737], ["Co", "4c", 0.119, 0.25, 0.391], ["Sn", "4c", 0.0011, 0.25, 0.667], ["Sn", "4c", 0.3223, 0.25, 0.5031]], "relaxed_in": "r²SCAN", "starting_structure": "a guess, made by putting other elements into a known structure and scaling its cell"}, "values": {"band_gap_eV": 0.0}, "ground_state": {"method": "r²SCAN", "program": "dft", "energy_above_hull_meV_per_atom": 55, "band_gap_eV": 0.0, "band_gap_with_spin_orbit_eV": 0.0, "magnetic_order": "antiferromagnetic", "kind_of_order_is_decided_in_this_method": false}, "notes_on_the_results": {"notes": ["The remaining notes are on the crystal's structure and ground state.", "The magnetic order is undecided, since the lowest states are too close to rank with confidence."]}, "run_times": {"this_property": ["HSE06 single point with band energies (24 atoms, 32 k-points, bands at 2 k-points, spin-polarised): 3.1 min on 32 vCPUs (Intel Xeon).", "HSE06 single point (24 atoms, 32 k-points, spin-polarised): 2.1 min on 32 vCPUs (Intel Xeon).", "Together these used 2.8 vCPU-hours."]}}